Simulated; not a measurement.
{"formula": "NaV2O5", "space_group": "Pmn2_1", "property": "magnetic ordering temperature, exchange couplings and magnons", "method": {"name": "r²SCAN+U (U = 1 eV on V) fit to collinear orders' energies, with a classical Monte Carlo", "program": "The DFT code and UppASD 6.0.2", "known_error": "On oxides and fluorides with a U it was mostly too low, and came within a quarter of the measured ordering temperature for 7 of 9 in our first test but only 1 of 11 in a second, where it gave 0.1 to 2 times the measured one, and it was far too high for a ferromagnetic iodide."}, "notes": ["These values belong to the calculated collinear order, which may well not be the real one, and another order would have others.", "The couplings are from the energies of collinear orders, with the relaxed crystal held. 13 runs were made, in cells of up to 32 atoms. The k-meshes have 24 to 48 points.", "The model leaves out anisotropy, which can hold a collinear order against a small gain.", "The Curie–Weiss temperature is much rougher than an ordering temperature, and can have the wrong sign where couplings compete.", "A coupling's neighbours are the number of such pairs that an atom of its first site has, on average.", "With the same couplings, quantum spins S would have mean-field and Curie–Weiss temperatures (S + 1)/S times as large as these classical ones.", "With a U the couplings and magnons may still be too strong. Classical spins order too low, which can hide that in the temperature.", "An element's sites are numbered as they come in the structure.", "The remaining notes are on the crystal's structure and ground state.", "r²SCAN+U can choose the wrong magnetic order, or give one to a crystal that really has none.", "A U can give moments to a compound with one d electron that really has none, as it does the metal SrVO₃, and VO₂, whose ions really pair."], "caution": "Some of these results are doubtful; see the notes after them.", "values": {"neel_temperature_K": null, "mean_field_temperature_K": null, "curie_weiss_temperature_K": -45, "model_keeps_the_order": false, "magnon_bandwidth_meV": null, "mean_spins_with_what_they_induce_μB": {"V1": 1.0}, "chief_couplings": [{"pair": "V1–V1", "distance_Å": 3.59, "neighbours": 2, "spins": "opposed", "J_meV": -10.3}, {"pair": "V1–V1", "distance_Å": 6.01, "neighbours": 4, "spins": "half opposed", "J_meV": 2.2}, {"pair": "V1–V1", "distance_Å": 6.01, "neighbours": 4, "spins": "parallel", "J_meV": 0.04}]}, "structure": {"cell": {"a": 3.592, "b": 4.828, "c": 11.264}, "sites": [["Na", "2a", 0, 0.1389, 0], ["V", "2a", 0, 0.388, 0.3529], ["V", "2a", 0, 0.3943, 0.6556], ["O", "2a", 0, 0.0567, 0.372], ["O", "2a", 0, 0.0639, 0.6392], ["O", "2a", 0, 0.4834, 0.8268], ["O", "2a", 0, 0.4901, 0.1825], ["O", "2a", 0, 0.5211, 0.5087]], "relaxed_in": "r²SCAN+U (U = 1 eV on V)", "starting_structure": "a calculated one from the Materials Project"}, "ground_state": {"method": "r²SCAN+U", "program": "dft", "energy_above_hull_meV_per_atom": 0, "magnetic_order": "antiferromagnetic"}, "notes_on_the_results": {"notes": ["They are fitted to E = −Σ J e·e over pairs of unit vectors, so a positive J favours parallel spins. There are 5 couplings, out to 7.0 Å, which take in those of longer bonds. Of the couplings, 2 are too small to tell from none, and taken as none. The fit misses the energies by 0.04 meV per spin, where those energies span 25 meV per spin.", "All of one atom's couplings add up to: V1 +20.7 meV. In such a sum each counts as positive where it favours this order. In the model, parallel spins lie 16 meV per spin above this order, with the structure held.", "Cooled in UppASD, the model ends in a spiral or canted state, 0.23 meV per spin below this order. That gain is 2.2% of the cooled state's energy. In that state the V1–V1 pairs at 6.01 Å that are opposed in this order have a mean cosine of +0.12, and the V1–V1 pairs at 6.01 Å that are parallel in this order have a mean cosine of +0.67.", "In a classical Monte Carlo (UppASD) the cooled state orders at 14 K, against 82 K in mean field. Since that state isn't the collinear order that was calculated, neither of its temperatures is given as a value. In one direction its order has next to no stiffness, since its layers or chains are hardly coupled or since couplings cancel, and a lone layer or chain of such spins never quite orders. So the Monte Carlo's figure is only an estimate: the temperature at which the order spreads across the finite sample that was simulated, or across one of its layers. Whether and where the real crystal orders would depend on its anisotropy and on quantum fluctuations, which are left out."]}, "run_times": {"this_property": ["r²SCAN+U single point, 5 runs (32 atoms, 24 k-points, spin-polarised): 15 to 24 s each on 16 vCPUs (AMD EPYC), summing to 1.7 min.", "r²SCAN+U single point, 8 runs (spin-polarised): from 25 s (16 atoms, 48 k-points) to 71 s (32 atoms, 24 k-points) on 4 vCPUs (AMD EPYC), summing to 6.4 min.", "UppASD, classical Heisenberg Monte Carlo temperature scan with the model's ground state (4 spins and 20 couplings per cell, supercells of some thousands of spins): 22 s on 16 vCPUs (AMD EPYC).", "Together these used 58 vCPU-minutes."]}}